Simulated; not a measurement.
{"formula": "InAs", "crystal": "InAs", "space_group": "F-43m", "property": "how much a point defect lowers the lattice thermal conductivity", "of": {"defect": "F on As's site", "site": "4c (0.25, 0.25, 0.25)", "charge": 2, "unpaired_electrons": 0, "guest's_distance_from_that_site_in_r²SCAN_Å": 0.82, "masses_amu": {"F": 19.0, "As": 74.9}, "1e20_per_cm3_as_percent_of_the_atoms": 0.29}, "series": ["Defects on As's site in InAs, at a charge of +2, as scatterers of heat", "F on As's site in InAs, at each charge, as a scatterer of heat", "F on As's site in different crystals, at a charge of +2, as a scatterer of heat"], "method": {"programs": "VASP 6.6.1 for the forces, phono3py 4.13 for three-phonon scattering and the Boltzmann equation, FourPhonon 1.3 for four-phonon scattering, and our own scripts for the sum over the three lowest branches, isotope scattering (by Tamura's formula), relaxations, force constants and T-matrix", "steps": ["The defect's spin and starting structure were taken from a separate search of ours in VASP, among several structures. By that search's energies in r²SCAN+rVV10, set against HSE06's band edges, this is its stable charge for Fermi levels from 0 to 0.32 eV above the valence-band top, in a gap of 0.43 eV.", "It was relaxed in r²SCAN in supercells of 64 and 216 sites, and from r²SCAN's structure in HSE06 and in PBEsol in 64, each at that method's own lattice constants, in a uniform background charge. Since one k-point can distort a defect in the small supercell, r²SCAN relaxed it there with 4 symmetric ones, and the force that one alone then leaves was taken out of the other two methods' relaxations. Its distances and stretching constants are given for the large supercell in r²SCAN, and for the small one in the other two.", "In each of those, force constants were calculated for the guest and its first neighbours, and for any far-moved or spin-bearing atoms and their neighbours, by moves of ±0.02 Å, with symmetry used for equivalent atoms. In r²SCAN's small supercell that was done for the nearest 19 atoms, out to about the second neighbours, and every method takes the outer ones' part from there. HSE06 and PBEsol take the change from the small supercell to the large one from r²SCAN. Further out, to about 12 Å, the change in the force constants comes from the defect's strain and the pure crystal's third-order constants.", "Each phonon's rate of scattering is the T-matrix's, which holds to all orders for one defect in an endless crystal (after Mingo and others, 2010). It's averaged over the defect's orientations, multiplied by the concentration, and added to the phonon's other rates. A rate that is given for a frequency is a weighted mean over the phonons within about 12% of it, each scaled to it as the fourth power (or within about 20% and as the square, for the pure crystal's). So near a sharp resonance it can be far from the rate at that very frequency. Mass and bonds interfere, so their separate parts don't add up to the whole. A resonance here is a frequency at which one scattering channel's phase shift rises through an odd multiple of π/2, where that channel scatters as strongly as it can. It may be sharp or very broad, and is counted only if the shift goes on by at least 0.1π before it falls back. The shifts are found with the crystal's spectrum smoothed over about 0.2% of its highest frequency, so a resonance that needs a sharper feature of that spectrum, such as a flat band's edge, isn't counted. In 200 tests on coarser grids of frequencies and wavevectors, 96% gave the same result within 3%. In the others the lowest resonance moved by up to 60%, or was found on only one grid.", "The pure crystal was relaxed in each method, at 0 K and with no thermal expansion. HSE06's was relaxed in r²SCAN with the hybrid's change in the forces and stress added, as found in a supercell of 64 atoms.", "Its harmonic force constants come from moving each atom by ±0.02 Å, in r²SCAN in a supercell of 216 atoms. HSE06's and PBEsol's are those, plus the method's own difference from r²SCAN in 64 atoms. Each supercell has one k-point, away from Γ, and a cutoff of 420 eV. The host's In has its d shell in the PAW core. The dipoles' long-range part has VASP's Born charges in PBEsol, and the electronic permittivity in HSE06 from our DFT code. It's multiplied by 1.01 in HSE06 and 0.86 in PBEsol, as fitted to their distant force constants.", "Its third- and fourth-order constants were fitted to the forces in small, randomly shaken supercells, in r²SCAN and in PBEsol. HSE06 has no fit of its own. It takes r²SCAN's, with the third order multiplied by 1.03, the ratio of the two methods' cubic forces in one shaken supercell.", "The conductivity is the lattice's alone, with three-phonon, four-phonon and natural isotope scattering, and is a mean over directions unless one is named. Relaxation times were summed over a mesh of 29,791 wavevectors, except in the three lowest branches, which our own script summed over 6,000 distinct ones that crowd towards Γ. There the three- and four-phonon rates are interpolated, with the three-phonon ones near Γ calculated on meshes two and four times as fine. For longer waves than were calculated, both are taken to fall as the square of the frequency. What the full solution of the Boltzmann equation adds to the relaxation times' result was taken from a mesh of 9,261 wavevectors, and the tunnelling between branches was added."], "known_error": "This method missed our pass mark against measurements at 300 K. For 11 impurities that give few free carriers, r²SCAN's added thermal resistivity is typically off by a factor of 1.6, either way, where the mark was 1.5. The worst three are off by 2.5 to 3, and the conductivity itself typically by 22%. Of 21 pairs of their samples that differ clearly, 15 are in the right order. A twelfth impurity gave no result. It's much worse for dopants that give free carriers. For five in Si, 3C-SiC and GaN, the measured added resistivity is typically four times r²SCAN's, and can be far more, probably because the carriers' own scattering is left out. So these values aren't those of a crystal with that many free carriers. The change in the force constants is cut off beyond the nearest atoms, in every method alike. Against r²SCAN's own forces for a frozen sound wave, on ten dopants, that put the bonds' part of the scattering off by about 10% in the middle of the acoustic band, and by a typical factor of 1.5 (2.7 at worst) at the lowest frequencies tested, either way. Against published calculations of 12 defects, r²SCAN's added resistivity is within 40% for nine. For three shallow dopants it's about two to four times smaller than theirs, which we haven't explained."}, "results": {"r²SCAN": {"mean_conductivity_at_300_K_without_free_carriers_W_per_m_K": {"pure": 25.3, "1e17 per cm³": 25.1, "1e18 per cm³": 23.5, "1e19 per cm³": 17.1, "1e20 per cm³": 8.83, "1e21 per cm³": 3.62}, "defects_per_cm3_that_lower_it_by": {"a tenth": 1.5e+18, "half": 3.2e+19}, "with_1e20_defects_per_cm3": {"fall_at_300_K_percent": 65, "added_thermal_resistivity_at_300_K_m_K_per_kW": 74, "conductivity_at_300_K_with_part_of_the_scattering_W_per_m_K": {"the change of mass alone": 23.0, "the change of the bonds alone": 8.89}, "other_conductivities_W_per_m_K": {"at 200 K": {"pure": 42.9, "with_defects": 11.9}, "at 400 K": {"pure": 17.5, "with_defects": 7.08}, "at 600 K": {"pure": 10.3, "with_defects": 5.12}, "with boundaries that limit free paths to 20 nm, at 300 K": {"pure": 3.37, "with_defects": 2.22}, "with boundaries that limit free paths to 100 nm, at 300 K": {"pure": 7.73, "with_defects": 3.5}, "with boundaries that limit free paths to 1000 nm, at 300 K": {"pure": 16.4, "with_defects": 5.09}}, "below_which_half_of_the_heat_is_carried_by_relaxation_times_at_300_K": {"frequency_THz": {"pure": 1.1}, "free_path_nm": {"pure": 420}}, "mean_scattering_rates_of_phonons_at_300_K_per_ns": {"0.5 THz": {"by_the_defects": 1.2, "by_their_mass_alone": 0.014, "by_their_bonds_alone": 1.3, "in_the_pure_crystal": 2.8}, "1 THz": {"by_the_defects": 62, "by_their_mass_alone": 0.31, "by_their_bonds_alone": 90, "in_the_pure_crystal": 5.0}, "1.5 THz": {"by_the_defects": 71, "by_their_mass_alone": 3.5, "by_their_bonds_alone": 68, "in_the_pure_crystal": 29}, "2 THz": {"by_the_defects": 78, "by_their_mass_alone": 6.5, "by_their_bonds_alone": 79, "in_the_pure_crystal": 100}}}, "lowest_resonance": {"frequency_THz": 1.2}, "the_guest's_neighbours": [{"to": "2 In", "distance_Å": 2.25, "stretching_constant_eV_per_Å2": 2.8}, {"to": "2 In", "distance_Å": 3.7, "stretching_constant_eV_per_Å2": -0.4}], "As's_neighbours_in_the_pure_crystal": [{"to": "4 In", "distance_Å": 2.65, "stretching_constant_eV_per_Å2": 5.2}], "principal_stiffnesses_against_moving_that_atom_alone_eV_per_Å2": {"F": [1.2, 2.4, 6.0], "As in the pure crystal": [9.4, 9.4, 9.4]}}, "HSE06": {"mean_conductivity_at_300_K_without_free_carriers_W_per_m_K": {"pure": 28.4, "1e17 per cm³": 28.2, "1e18 per cm³": 26.7, "1e19 per cm³": 19.9, "1e20 per cm³": 10.3, "1e21 per cm³": 4.28}, "defects_per_cm3_that_lower_it_by": {"a tenth": 1.8e+18, "half": 3.6e+19}, "with_1e20_defects_per_cm3": {"fall_at_300_K_percent": 64, "added_thermal_resistivity_at_300_K_m_K_per_kW": 62, "conductivity_at_300_K_with_part_of_the_scattering_W_per_m_K": {"the change of mass alone": 25.9, "the change of the bonds alone": 10.3}, "other_conductivities_W_per_m_K": {"at 200 K": {"pure": 47.7, "with_defects": 13.9}, "at 400 K": {"pure": 19.9, "with_defects": 8.27}, "at 600 K": {"pure": 11.9, "with_defects": 5.99}, "with boundaries that limit free paths to 20 nm, at 300 K": {"pure": 3.5, "with_defects": 2.33}, "with boundaries that limit free paths to 100 nm, at 300 K": {"pure": 8.21, "with_defects": 3.82}, "with boundaries that limit free paths to 1000 nm, at 300 K": {"pure": 18.0, "with_defects": 5.82}}, "below_which_half_of_the_heat_is_carried_by_relaxation_times_at_300_K": {"frequency_THz": {"pure": 1.1}, "free_path_nm": {"pure": 470}}, "mean_scattering_rates_of_phonons_at_300_K_per_ns": {"0.5 THz": {"by_the_defects": 0.75, "by_their_mass_alone": 0.013, "by_their_bonds_alone": 0.78, "in_the_pure_crystal": 2.5}, "1 THz": {"by_the_defects": 31, "by_their_mass_alone": 0.25, "by_their_bonds_alone": 45, "in_the_pure_crystal": 4.1}, "1.5 THz": {"by_the_defects": 78, "by_their_mass_alone": 2.6, "by_their_bonds_alone": 75, "in_the_pure_crystal": 23}, "2 THz": {"by_the_defects": 81, "by_their_mass_alone": 7.8, "by_their_bonds_alone": 81, "in_the_pure_crystal": 88}}}, "lowest_resonance": {"frequency_THz": 2.4}, "the_guest's_neighbours": [{"to": "2 In", "distance_Å": 2.25, "stretching_constant_eV_per_Å2": 2.5}, {"to": "2 In", "distance_Å": 3.73, "stretching_constant_eV_per_Å2": -0.4}], "As's_neighbours_in_the_pure_crystal": [{"to": "4 In", "distance_Å": 2.65, "stretching_constant_eV_per_Å2": 5.3}], "principal_stiffnesses_against_moving_that_atom_alone_eV_per_Å2": {"F": [1.3, 2.4, 5.6], "As in the pure crystal": [9.8, 9.8, 9.8]}}, "PBEsol": {"mean_conductivity_at_300_K_without_free_carriers_W_per_m_K": {"pure": 21.6, "1e17 per cm³": 21.4, "1e18 per cm³": 20.2, "1e19 per cm³": 15.2, "1e20 per cm³": 7.93, "1e21 per cm³": 3.25}, "defects_per_cm3_that_lower_it_by": {"a tenth": 1.8e+18, "half": 3.8e+19}, "with_1e20_defects_per_cm3": {"fall_at_300_K_percent": 63, "added_thermal_resistivity_at_300_K_m_K_per_kW": 80, "conductivity_at_300_K_with_part_of_the_scattering_W_per_m_K": {"the change of mass alone": 19.6, "the change of the bonds alone": 7.9}, "other_conductivities_W_per_m_K": {"at 200 K": {"pure": 37.1, "with_defects": 10.8}, "at 400 K": {"pure": 14.6, "with_defects": 6.3}, "at 600 K": {"pure": 8.51, "with_defects": 4.49}, "with boundaries that limit free paths to 20 nm, at 300 K": {"pure": 3.21, "with_defects": 2.12}, "with boundaries that limit free paths to 100 nm, at 300 K": {"pure": 7.06, "with_defects": 3.27}, "with boundaries that limit free paths to 1000 nm, at 300 K": {"pure": 14.2, "with_defects": 4.68}}, "below_which_half_of_the_heat_is_carried_by_relaxation_times_at_300_K": {"frequency_THz": {"pure": 1.0}, "free_path_nm": {"pure": 360}}, "mean_scattering_rates_of_phonons_at_300_K_per_ns": {"0.5 THz": {"by_the_defects": 1.5, "by_their_mass_alone": 0.017, "by_their_bonds_alone": 1.6, "in_the_pure_crystal": 3.2}, "1 THz": {"by_the_defects": 73, "by_their_mass_alone": 0.41, "by_their_bonds_alone": 94, "in_the_pure_crystal": 7.5}, "1.5 THz": {"by_the_defects": 74, "by_their_mass_alone": 6.1, "by_their_bonds_alone": 73, "in_the_pure_crystal": 40}, "2 THz": {"by_the_defects": 75, "by_their_mass_alone": 7.3, "by_their_bonds_alone": 78, "in_the_pure_crystal": 110}}}, "lowest_resonance": {"frequency_THz": 1.2}, "the_guest's_neighbours": [{"to": "2 In", "distance_Å": 2.24, "stretching_constant_eV_per_Å2": 3.0}, {"to": "2 In", "distance_Å": 3.71, "stretching_constant_eV_per_Å2": -0.3}], "As's_neighbours_in_the_pure_crystal": [{"to": "4 In", "distance_Å": 2.65, "stretching_constant_eV_per_Å2": 5.2}], "principal_stiffnesses_against_moving_that_atom_alone_eV_per_Å2": {"F": [1.0, 2.4, 6.1], "As in the pure crystal": [9.1, 9.1, 9.1]}}}, "agreement": "At 300 K, 1e20 of these defects per cm³ lower the mean conductivity by 65% in r²SCAN, 64% in HSE06 and 63% in PBEsol. So the methods roughly agree on the added resistivity, whose largest value is 1.28 times the smallest. Beside that of the As that it replaces, the guest's mean stiffness is 66% lower in r²SCAN, 68% lower in HSE06 and 65% lower in PBEsol. In every method the change of the bonds alone scatters more than that of mass. The lowest resonance is at 1.2 THz in r²SCAN, 2.4 THz in HSE06 and 1.2 THz in PBEsol.", "structure": {"host": {"cell_in_Å": {"r²SCAN": {"a": 6.131}, "HSE06": {"a": 6.109}, "PBEsol": {"a": 6.123}}, "sites_in_r²SCAN": [["In", "4a", 0.0, 0.0, 0.0], ["As", "4c", 0.25, 0.25, 0.25]], "starting_structure": "a measured one from the Crystallography Open Database"}, "the_guest's_place_in_r²SCAN_as_fractions_of_the_cell": [0.25, 0.115, 0.25], "nearby_atoms_in_r²SCAN_in_Å_from_the_guest_with_x_along_a_and_y_in_the_plane_of_a_and_b": [["F", 0.0, 0.0, 0.0], ["In", -1.48, -0.85, -1.47], ["In", 1.47, -0.85, 1.48], ["In", 1.83, 2.65, -1.83], ["In", -1.83, 2.65, 1.83], ["As", -3.07, -2.26, 0.06], ["As", -0.06, -2.26, 3.07], ["As", 3.07, -2.26, -0.05], ["As", 0.05, -2.26, -3.07], ["As", -2.96, 0.81, -2.96], ["As", 2.96, 0.81, 2.96], ["In", 1.55, -3.84, -1.55], ["In", -1.56, -3.84, 1.56], ["As", 3.11, 0.78, -3.11], ["As", -3.11, 0.78, 3.11]]}, "notes": {"on all the methods": ["These values are for this defect alone, spread at random, with no clusters or precipitates. The higher concentrations may be far more than the crystal can dissolve.", "A charged defect comes with free carriers or with other defects that balance its charge, and their own scattering is left out, as is any heat that carriers conduct. For a shallow dopant, the free carriers can scatter more than the dopant does.", "The charge's pull on the ions is included only within the supercell. In 16 tests in r²SCAN, carrying it on to 11 Å by Coulomb's law typically raised the added resistivity by about 10% (from −4 to +21%), so it's probably a little low here, unless other charges screen that pull. The rates at the lowest frequencies typically rose by half, and at most nearly threefold, while some others fell. In 56 more tests it moved the lowest resonance by over 10% in about a tenth, and at most by a factor of two.", "In r²SCAN the guest has moved 0.8 Å off the site of the As that it replaces, so it isn't a plain substitution.", "Spin–orbit coupling is left out.", "In r²SCAN, the added resistivity at 1e20 per cm³ changes by 2.3% without the finest mesh of wavevectors, by relaxation times, and by 2% if the second neighbours' own force constants come from the strain alone.", "The pure crystal's band gap closes, or nearly so, at Γ in r²SCAN and PBEsol. The supercells' k-points avoid Γ, and have a gap.", "The pure crystal's own force constants and scattering rates were calculated once beforehand, in 125 core-hours, which the runs below leave out.", "VASP prints its BRMIX warning once in a charged cell's first, rough run, since that starts from neutral atoms' density. That one is harmless."], "on r²SCAN": ["One distortion of the atoms around the defect is nearly unstable, with 4.9% of its stiffness in the pure crystal. Small errors in the force constants then matter much, so these values are rough."], "on PBEsol": ["One distortion of the atoms around the defect is nearly unstable, with 4.5% of its stiffness in the pure crystal. Small errors in the force constants then matter much, so these values are rough."]}, "run_times": ["r²SCAN relaxation in VASP, 3 runs (64 to 216 atoms): 1,102 to 2,159 s each on 32 vCPUs (AMD EPYC, Intel Xeon).", "r²SCAN relaxation in VASP (64 atoms): 113 s on 16 vCPUs (AMD EPYC).", "r²SCAN force constants in VASP (64 atoms): 2,106 s on 16 vCPUs (AMD EPYC).", "the change in the force constants, and the supercell's stability, 4 runs: 1 to 3 s each on 4 vCPUs (AMD EPYC, Intel Xeon).", "r²SCAN force constants in VASP, 5 runs (216 atoms): 1,471 to 3,784 s each on 32 vCPUs (AMD EPYC).", "the T-matrix, and the Boltzmann equation in phono3py, 3 runs: 305 to 339 s each on 16 vCPUs (Intel Xeon).", "the scattering's phase shifts, for any resonances, 3 runs: 83 to 115 s each on 16 vCPUs (AMD EPYC, Intel Xeon).", "HSE06 relaxation in VASP (64 atoms): 849 s on 16 vCPUs (AMD EPYC).", "HSE06 force constants in VASP, 2 runs (64 atoms): 1,463 to 2,167 s each on 16 vCPUs (AMD EPYC, Intel Xeon).", "PBEsol relaxation in VASP (64 atoms): 119 s on 16 vCPUs (AMD EPYC).", "PBEsol force constants in VASP (64 atoms): 426 s on 16 vCPUs (Intel Xeon)."]}